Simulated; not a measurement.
{"subject": "Segregation of S in place of Al to the coincidence interface of RhAl(110) with O-terminated α-quartz SiO2(0001)", "series": ["Guests in place of Al at the coincidence interface of RhAl(110) with O-terminated α-quartz SiO2(0001), in which the guest changes", "S in place of Al at the interfaces of RhAl (CsCl type), in which the other material or the faces that meet changes"], "method": "Plane-wave PAW r²SCAN, at a cutoff of 540 eV, with no spin–orbit coupling, zero-point energy or entropy. The periodic cell has 224 sites and one guest for every 1.25 nm² of the interface, 8.4 Å from its images. Its size is fixed, and its second interface, whose atoms are held, is 12.4 Å away across the RhAl. The learned potential PET-MAD proposed forms at the interface from 87 starts. r²SCAN relaxed 8 of those forms, mostly the likeliest to be lowest. The perfect crystal, in a cell of 128 sites, was searched likewise. Throughout, the perfect crystal included, the guest replaces one Al atom. It may prefer another sort of site, which isn't compared here. A guest beside a vacancy wasn't tried, and a large one may lie lower there. Nor was it tried on the sites of the SiO2 or inside that, where it may lie lower. Relaxations ran to 0.015 eV/Å, looser than the program's default, on 3 k-points with a Gaussian smearing of 0.25 eV. Each energy is a single point on 21 k-points, at a smearing of 0.15 eV, with a search for lower electronic states, extrapolated to no smearing. In those the program solves a few k-points and interpolates to the rest, which isn't its default, and the search's trials take a coarser mesh. The other cells' meshes are about as dense. The other methods are such single points on r²SCAN's lowest structures, scaled to their own volume of RhAl: PBEsol (510 eV, lengths × 0.9977) and RPBE (510 eV, lengths × 1.0142). Neighbours are an element's atoms up to 1.25 times as far as its nearest. A segregation energy is a form's energy less that of the guest's lowest form in the perfect crystal, so a negative one means that the interface binds it. Whether the guest would dissolve or precipitate isn't tested.", "known_errors": "In our tests on 6 cases at interfaces, twice the area moved the lowest segregation energy by 0.04 eV on average (8% of the mean size, and at most 0.11 eV), and the change in the work of separation by 0.07 eV on average (8% of the mean size, and at most 0.18 eV). Harder searches on other potentials found a form over 0.05 eV lower, in the bulk or at the interface, in none of 20 random cases, and on the faces in 4 of 20. None of those tests had a compound wire or SiO2. ", "lab_check": "Too few measurements could be compared to pass or fail our segregation energies at interfaces. Against the only one, a loosely measured enthalpy at Al's interface with Al₂O₃, r²SCAN bound the guest too weakly, by 57% of the measured size.", "clean_interface": {"method": "r²SCAN", "surface_cells_of_wire_and_partner": [10, 6], "angle_between_their_shortest_lattice_vectors_deg": 0.0, "wire_strain_percent": 0, "partner_principal_strains_percent": [0.9, -1.1], "wire_thickness_A": 12.4, "partner_thickness_A": 11.0, "wire_atoms_in_a_full_layer": 20, "wire_atoms_added_at_the_interface": 2, "wires_outer_layers": [{"atoms": 2, "spacing_from_the_partners_first_layer_A": 0.04}, {"atoms": 20, "spacing_from_the_partners_first_layer_A": 2.06}], "pairs_across_the_interface": {"Al-O": {"shortest_A": 1.72, "within_2.24_A": {"pairs_per_nm2": 12.8, "mean_A": 1.83}}, "Al-Si": {"shortest_A": 2.69, "within_2.78_A": {"pairs_per_nm2": 0.8, "mean_A": 2.69}}, "Rh-O": {"shortest_A": 2.26, "within_2.5_A": {"pairs_per_nm2": 2.4, "mean_A": 2.31}}, "Rh-Si": {"shortest_A": 3.27}}, "work_of_separation_J_m2": 5.13, "parted_face": "The faces keep the interface's own arrangement or number of atoms, so they aren't both perfect.", "work_of_adhesion_against_a_perfect_face_J_m2": 4.9, "work_of_parting_one_layer_within_the_wire_J_m2": 3.95, "bonds_that_the_partners_bare_face_formed_A": {"O-O": [1.37, 1.61, 1.61, 1.61, 1.62]}, "partner": "Every layer of it has distorted, by 0.22 to 1.19 Å.", "found_by": "learned potentials' searches over translations and the number of the wire's formula units, with the lowest forms relaxed in r²SCAN. The orientation and termination were chosen, and the interface was kept sharp.", "antisites": "The clean interface already has Rh on a site of the crystal's Al (1.0 Å from the plane). Sites here are named by their atoms in the clean cell. So a guest or vacancy in such an atom's place is really on the other sublattice, and its binding includes that antisite's removal, while the other element in its place restores the crystal's order."}, "doubts": ["Some of these results are doubtful; see the notes after them."], "in_the_perfect_crystal": [{"form": "in place of Al", "r²SCAN": {"site_without_the_guest": {"neighbours": "8 Rh at a mean 2.58 Å and 6 Al at a mean 2.98 Å", "Voronoi_volume_A3": 13.2}, "guest_off_that_site_A": 0.36, "guest_to_neighbours_A": {"Rh": [2.39, 2.39, 2.4, 2.4, 2.85, 2.85, 2.85, 2.86], "Al": [2.68, 3.02, 3.02, 3.03, 3.03, 3.3]}, "guest_Voronoi_volume_A3": 13.4, "largest_move_of_the_host_A": 0.06, "guest_Bader_charge_e": -0.53}}], "at_the_interface": [{"form": "off its site, 0.2 Å from the plane, towards the SiO2, with one Al site left empty 2.7 Å away", "such_places_per_nm2": 0.8, "r²SCAN": {"site_without_the_guest": {"neighbours": "1 O at a mean 1.89 Å and 6 Rh at a mean 2.64 Å", "Voronoi_volume_A3": 13.4}, "guest_off_that_site_A": 2.73, "guest_to_neighbours_A": {"Rh": [2.14, 2.18, 2.23], "O": [2.7, 2.96, 3.11, 3.25, 3.26], "Al": [2.95, 3.47, 3.51, 3.58]}, "guest_Voronoi_volume_A3": 16.1, "largest_move_of_the_host_A": 0.5, "guest_Bader_charge_e": -0.21, "segregation_energy_eV": -2.3}}, {"form": "in place of Al, 0.9 Å from the plane (the roomiest site)", "such_places_per_nm2": 0.8, "r²SCAN": {"site_without_the_guest": {"neighbours": "1 O at a mean 1.80 Å", "Voronoi_volume_A3": 14.4}, "guest_off_that_site_A": 0.56, "guest_to_neighbours_A": {"Rh": [2.25, 2.39, 2.51], "Al": [2.69, 3.3], "O": [2.92, 3.23, 3.38, 3.64]}, "guest_Voronoi_volume_A3": 18.0, "largest_move_of_the_host_A": 1.01, "guest_Bader_charge_e": -0.48, "segregation_energy_eV": -2.17}}, {"form": "in place of Al, 0.8 Å from the plane", "such_places_per_nm2": 0.8, "r²SCAN": {"site_without_the_guest": {"neighbours": "1 O at a mean 1.89 Å and 6 Rh at a mean 2.68 Å", "Voronoi_volume_A3": 13.7}, "guest_off_that_site_A": 0.48, "guest_to_neighbours_A": {"Rh": [2.33, 2.34, 2.44, 2.53, 2.65, 2.7], "O": [2.79, 3.37, 3.41, 3.48], "Al": [2.92, 2.98, 3.0, 3.24, 3.25]}, "guest_Voronoi_volume_A3": 14.2, "largest_move_of_the_host_A": 0.48, "guest_Bader_charge_e": -0.46, "segregation_energy_eV": -2.03}}, {"form": "in place of Al, 0.9 Å from the plane", "such_places_per_nm2": 0.8, "r²SCAN": {"site_without_the_guest": {"neighbours": "1 O at a mean 1.76 Å", "Voronoi_volume_A3": 13.2}, "guest_off_that_site_A": 0.44, "guest_to_neighbours_A": {"O": [1.67], "Rh": [2.27, 2.43, 2.45]}, "guest_Voronoi_volume_A3": 13.2, "largest_move_of_the_host_A": 0.32, "guest_Bader_charge_e": 0.29, "segregation_energy_eV": -1.64}}, {"form": "in place of Al, 0.5 Å from the plane", "such_places_per_nm2": 0.8, "r²SCAN": {"site_without_the_guest": {"neighbours": "1 O at a mean 1.75 Å", "Voronoi_volume_A3": 13.1}, "guest_off_that_site_A": 0.96, "guest_to_neighbours_A": {"O": [1.64], "Rh": [2.21, 2.32, 2.37]}, "guest_Voronoi_volume_A3": 13.7, "largest_move_of_the_host_A": 0.58, "guest_Bader_charge_e": 0.37, "segregation_energy_eV": -1.52}}, {"form": "in place of Al, 0.8 Å from the plane", "such_places_per_nm2": 0.8, "r²SCAN": {"site_without_the_guest": {"neighbours": "1 O at a mean 1.78 Å", "Voronoi_volume_A3": 13.8}, "guest_off_that_site_A": 0.32, "guest_to_neighbours_A": {"O": [1.68], "Rh": [2.32, 2.37, 2.56, 2.87]}, "guest_Voronoi_volume_A3": 13.5, "largest_move_of_the_host_A": 0.23, "guest_Bader_charge_e": 0.28, "segregation_energy_eV": -1.51}}, {"form": "off its site, 0.6 Å from the plane, towards the SiO2, with one Al site (the tightest) left empty 3.3 Å away", "such_places_per_nm2": 0.8, "r²SCAN": {"site_without_the_guest": {"neighbours": "4 O at a mean 1.86 Å", "Voronoi_volume_A3": 9.3}, "guest_off_that_site_A": 3.28, "guest_to_neighbours_A": {"O": [1.73], "Rh": [2.12, 2.27]}, "guest_Voronoi_volume_A3": 14.3, "largest_move_of_the_host_A": 0.77, "guest_Bader_charge_e": 0.32, "segregation_energy_eV": -0.59}}], "lowest_form": {"segregation_energy_eV": {"r²SCAN": -2.3, "PBEsol": -1.8, "RPBE": -1.8}, "agreement": "The methods agree on the sign. In r²SCAN, PBEsol and RPBE the interface binds the guest. They span 0.50 eV, or 22% of the largest."}, "cohesion": {"method": "The cell is parted between its two materials by 13 Å of vacuum, with a dipole correction, and relaxed. The change in the work of separation is the guest's energy on the faces less that in its lowest form at the interface (Rice and Wang's measure), so a positive one strengthens it and a negative one embrittles it. This is ideal brittle parting, with no plasticity, and it matters only as far as the guest gathers there. r²SCAN relaxed 6 of the potential's forms on the faces. The two materials stay joined at the cell's second interface.", "lab_check": "This sort missed its lab check, of the sign of a guest's effect on adhesion. With the guest in the lowest form that counted on either face, r²SCAN (in some cases r²SCAN+rVV10) had the right sign in 12 of 13 cases where it lowers a measured adhesion, and in 6 of 11 where it raises one (3 of 11 before we found values on oxides' faces unsound, and stopped counting them). With the guest kept on the wire's face those were 9 of 13 and 9 of 11. Most of the measurements are loose, and a bare face can be far more reactive than a real one.", "doubts": ["The bare oxygen-rich face is far more reactive than a real one, and the lowest way of pairing its oxygens wasn't searched for.", "Some of these results are doubtful; see the notes after them."], "with_the_guest_on_the_face_of_the_wire": {"form": "in the outermost plane of the face of RhAl, with one Al site left empty 1.9 Å away", "r²SCAN": {"site_without_the_guest": {"neighbours": "2 Rh at a mean 2.37 Å and 2 Al at a mean 2.83 Å"}, "guest_off_that_site_A": 1.85, "guest_to_neighbours_A": {"Rh": [2.29, 2.29], "Al": [2.32]}, "largest_move_of_the_host_A": 0.19, "guest_Bader_charge_e": -0.8, "change_in_work_function_eV": 0.29, "segregation_energy_eV": -5.78}, "change_in_work_of_separation_eV_per_guest": {"r²SCAN": -3.48, "PBEsol": -3.37, "RPBE": -3.39}, "at_this_coverage": {"r²SCAN": {"J_m2": -0.44, "percent_of_the_clean_work": -8.7}}, "agreement": "The methods agree on the sign. In r²SCAN, PBEsol and RPBE it lowers the work of this parting, which may not be the easiest. They span 0.11 eV, or 3% of the largest."}, "with_the_guest_on_the_face_of_the_other_material": "No value is given. That parting may be the easier one.", "notes_on_the_results": {"doubts": ["In r²SCAN, PBEsol and RPBE, on the faces, the cell without the guest is magnetic, and the guest can change its moments.", "The clean RhAl parts more easily within itself, so this isn't where the joint would break, and its own atoms may also gain by staying on the other face.", "So its faces are metastable, and the value of a guest that disturbs them is unsure by up to about 2.0 eV."]}}, "structure": {"about": "The lowest form at the interface, relaxed in r²SCAN, in Å, from the guest outwards. The interface is normal to z.", "cell": [[0.0, 8.425, 0.0], [-14.893, 0.0, 0.0], [0.569, 0.2, 23.412]], "atoms": "S 0.00 0.00 0.00; Rh -0.12 -1.78 -1.18; Rh 1.36 0.52 -1.62; Rh -1.57 0.61 -1.46; O -1.60 0.59 2.09; Al -2.79 0.41 0.87; O -0.38 2.74 1.04; Si -0.56 1.78 2.30; O 0.85 1.13 2.76; O -2.85 -1.42 0.65; O 2.85 -1.50 0.54; O 1.35 -1.49 2.79; Al 2.81 -1.66 -1.20; Al -2.88 -1.61 -1.21; Al -0.10 0.52 -3.54; Si 2.14 -2.37 1.67; O 1.06 -3.37 0.99; Si 0.96 -0.20 3.67; O 3.46 1.59 0.28; Al 2.88 2.56 -1.13; Rh 1.42 -1.61 -3.49; Al -0.54 -4.02 0.66; Al -3.03 2.64 -0.96; Rh -1.55 -1.60 -3.50; O -3.47 2.19 0.80; Rh 1.43 -3.86 -1.40; O -1.77 -3.46 2.12; Rh -1.59 -3.84 -1.56; O -0.45 -0.44 4.40; Si -3.25 -2.67 1.63; O -1.14 2.70 3.51; Rh 1.46 2.60 -3.47; Rh 4.33 0.40 -1.51; Rh -1.62 2.59 -3.48; Al 2.96 0.49 -3.54; Al -3.08 0.49 -3.48; Rh -4.53 0.44 -1.50; O -4.34 0.44 2.12; Al -0.03 -3.75 -3.44; O -3.74 -1.92 2.99; Si 4.59 1.93 1.41; O 3.31 -3.22 2.41; O 2.07 0.09 4.79; O 3.84 2.64 2.65; O -3.08 0.16 4.51; Si -4.18 -0.46 3.52; Si -4.93 1.91 1.53; Si -1.68 0.00 5.34; O -4.21 -3.66 0.87; O -0.44 -3.49 4.52; O 5.33 0.62 2.03; Al -0.08 -1.61 -5.54; Rh 1.41 0.49 -5.60; Si -1.59 4.22 3.66; Al 2.89 -3.72 -3.42; Rh 4.40 -1.61 -3.46; Rh -1.58 0.49 -5.60; Rh -4.54 -1.61 -3.43; Al -3.12 -3.71 -3.46; O 1.95 3.81 4.14; Rh -4.49 -3.70 -1.34; Rh 4.38 -3.78 -1.51; Al -0.09 2.61 -5.49; O 4.50 -0.70 4.13; Al 5.84 -1.56 -1.20; Rh 4.42 2.60 -3.45; O -5.97 1.79 0.31; Si 3.40 3.97 3.44; Al -5.97 -1.61 -0.99; Rh -4.56 2.63 -3.42; O 5.70 2.79 0.63; Si 3.57 -0.11 5.31; O -1.36 1.37 6.12; Al 2.91 -1.62 -5.52; Al -3.07 -1.61 -5.52; Al 5.92 2.58 -1.11; O -6.37 -1.42 0.73; Si 5.80 -0.30 3.26; Si 0.91 -4.07 5.25; Al -6.05 2.70 -1.22; Al 2.90 2.61 -5.51; O -3.04 4.23 4.30; O 6.26 -2.56 0.22; O -1.84 -1.17 6.43; O -5.61 2.65 2.79; Al -3.06 2.61 -5.51; Al 5.89 0.51 -3.41; Rh 1.41 -3.71 -5.57; O 1.52 -2.82 6.07; Rh -1.57 -3.71 -5.56; Al -6.05 0.51 -3.45; O 0.60 3.13 6.24; O -5.63 -0.50 4.17; Rh 4.41 0.50 -5.57; Rh -4.55 0.51 -5.56; O 6.57 -1.57 2.66; O 4.11 1.29 5.88; Si -0.25 2.05 7.08; O 3.54 -1.17 6.53; Rh 7.39 0.46 -1.49; O 4.49 -4.15 4.58; Al -0.08 0.49 -7.71; O -4.05 -2.55 6.08; O 0.75 0.90 7.67; Al 5.87 -3.71 -3.45; Al -6.02 -3.69 -3.37; Si 7.34 -2.28 1.42; Si -4.30 -3.93 5.28; Si 2.50 -2.20 7.18; Rh 1.41 -1.62 -7.64; Rh -1.58 -1.60 -7.64; Rh 4.39 -3.71 -5.55; Si -2.90 -2.15 7.14; O -5.63 -3.75 4.39; O 6.83 0.43 4.29; Rh -4.56 -3.71 -5.56; O -6.94 -3.65 2.03; Rh 1.40 2.60 -7.61; Rh -1.57 2.59 -7.63; Al 5.89 -1.61 -5.50; Al 2.89 0.48 -7.68; Al -3.07 0.49 -7.70; Si -6.54 3.90 3.31; Al -6.03 -1.60 -5.50; O -4.38 3.24 6.29; Rh 7.31 -3.76 -1.48; Rh -7.51 -1.60 -3.44; Al 5.89 2.61 -5.50; Si -6.74 0.12 5.16; Al -0.10 -3.73 -7.66; Al -6.03 2.61 -5.49; O -2.14 -3.49 7.58; O 1.63 -1.46 8.34; O -6.22 1.51 5.77; Rh -7.51 2.63 -3.44; O -4.35 0.89 7.53; O 6.99 3.47 4.07; O -0.92 2.78 8.34; Si 4.95 1.94 7.10; Si 5.97 4.07 5.19; Rh 4.39 -1.62 -7.61; Si 1.01 -0.10 8.90; Si -5.27 2.07 6.95; Al 2.90 -3.73 -7.68; Rh -4.55 -1.61 -7.63; Al -3.05 -3.71 -7.67; O 6.45 -2.91 5.72; Rh 4.39 2.60 -7.61; O 3.39 -3.36 7.84; O -3.53 -1.43 8.42; Rh -4.55 2.61 -7.62; O 5.89 3.09 6.48; Rh -7.52 0.51 -5.55; O 3.94 2.54 8.22; O -6.96 -0.91 6.37; Al 5.88 0.49 -7.68; Si -3.93 0.08 8.87; Al -6.03 0.50 -7.67; O 5.87 0.84 7.82; Rh 1.40 0.48 -9.76; Al -0.09 -1.64 -9.74; Si -1.43 4.23 8.84; Rh -1.57 0.46 -9.78; O -0.23 -0.21 9.95; O -0.24 -3.28 9.42; Rh -7.51 -3.70 -5.54; O -2.74 0.81 9.65; Al -0.10 2.59 -9.77; O 2.02 0.58 10.04; Si 7.21 -2.22 6.96; Al 2.89 -1.62 -9.72; Al 5.89 -3.72 -7.64; Si 3.46 3.90 8.94; O 6.18 -1.75 8.13; Al -3.06 -1.61 -9.80; Al 2.89 2.57 -9.69; Al -6.05 -3.71 -7.67; Rh 1.39 -3.77 -9.70; Al -3.06 2.59 -9.73; Rh -1.59 -3.71 -9.72; O -6.15 2.67 8.16; O -6.64 -3.25 7.60; O 2.06 3.77 9.73; Rh 4.38 0.47 -9.71; Si 5.89 -0.36 8.90; O 4.48 -0.45 9.70; Rh -4.56 0.49 -9.73; Rh -7.53 -1.59 -7.61; Rh -7.52 2.60 -7.61; O -2.43 3.98 10.09; O -5.13 -0.13 9.95; Rh 4.41 -3.74 -9.71; Al 0.85 -3.66 10.72; Rh -4.55 -3.71 -9.73; Al 0.51 0.71 11.39; Al 5.87 -1.63 -9.71; Al 3.59 0.53 10.94; Al -6.08 -1.62 -9.75; Al -2.42 0.63 11.36; Al 5.86 2.60 -9.72; Si -6.45 4.11 8.82; O -5.24 -3.84 9.77; Al -6.05 2.60 -9.76; Rh -0.91 -1.56 11.65; O 4.51 -4.10 10.15; Rh 1.40 -1.82 -11.67; Rh 1.45 2.52 -11.69; Rh -1.59 2.54 -11.69; O 7.01 -0.07 10.04; Rh -7.52 0.49 -9.73; Al -2.54 -3.44 11.55; Rh 4.36 -1.72 -11.67; Rh 4.30 2.37 -11.67; Al 3.51 -3.54 11.65; O 7.11 3.95 9.73; Rh -4.63 -1.65 -11.70; Al -5.55 0.74 11.43; Rh -4.56 2.51 -11.66; Rh -7.53 -3.73 -9.70; Al 6.24 -3.62 11.01; Al -5.47 -3.54 11.48; Al 6.48 0.70 11.55; Rh -7.67 -1.80 -11.69; Rh -7.61 2.56 -11.69"}, "notes_on_the_results": {"doubts": ["Some forms at the interface were set aside, since their host stayed below the clean cell's energy without the guest. So that cell isn't its own lowest form."]}, "run_times": ["relaxations with the learned potential PET-MAD, which propose the guest's sites, 3 runs (128 to 224 atoms): 76 to 1,026 s each on 16 vCPUs (AMD EPYC).", "r²SCAN relaxation, 2 runs (128 atoms): 124 to 297 s each on 8 vCPUs (AMD EPYC).", "r²SCAN single point, with a search for lower electronic states, in the DFT code, 13 runs (128 to 224 atoms): 39 to 136 s each on one H200.", "r²SCAN single point, with a search for lower electronic states, in the DFT code (128 atoms): 350 s on 16 vCPUs (AMD EPYC).", "PBEsol stresses of the perfect crystal, for its lattice, in the DFT code (2 atoms): 10 s on 16 vCPUs (AMD EPYC).", "PBEsol single point, with a search for lower electronic states, in the DFT code (128 atoms): 137 s on 16 vCPUs (AMD EPYC).", "PBEsol single point, with a search for lower electronic states, in the DFT code, 6 runs (128 to 224 atoms): 21 to 78 s each on one H200.", "RPBE stresses of the perfect crystal, for its lattice, in the DFT code (2 atoms): 8 s on 16 vCPUs (AMD EPYC).", "RPBE single point, with a search for lower electronic states, in the DFT code (128 atoms): 236 s on 16 vCPUs (AMD EPYC).", "RPBE single point, with a search for lower electronic states, in the DFT code, 6 runs (128 to 224 atoms): 27 to 73 s each on one H200.", "r²SCAN relaxation, 9 runs (224 atoms): 18 to 125 s each on one H200.", "r²SCAN relaxation, 15 runs (224 atoms): 173 to 998 s each on 16 vCPUs (AMD EPYC, Intel Xeon).", "r²SCAN relaxation, in which at least one calculation stopped for want of memory, 2 runs: 496 to 661 s each on 16 vCPUs (AMD EPYC)."]}